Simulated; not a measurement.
{"formula": "Cu2MgSnS4", "space_group": "I-42m", "property": "Seebeck coefficient against doping and temperature", "of": {"carriers": "holes"}, "method": {"name": "Boltzmann equation at a constant relaxation time, on r²SCAN's bands with spin–orbit coupling", "program": "The DFT code and BoltzTraP2 26.3.1", "known_error": "In our tests on 18 doped crystals with gaps under 1 eV in r²SCAN, it missed 76 measured coefficients by 24 μV/K in the median, and nine in ten by under 100."}, "notes": ["BoltzTraP2 interpolated the bands from 163 k-points that symmetry leaves distinct, and misses further points near the edges by about 3 meV.", "The undoped values hang on the gap, and the coefficient above all on the assumption that electrons and holes have the same relaxation time. At 300 K they hold only for a perfect crystal, since a real one's defects can outnumber so few carriers. At 300 K the coefficient can be tens of μV/K off, since the sums count no state over 18 kT from the Fermi level.", "Each mass is that of one parabolic band with as many holes and the same conductivity or Seebeck coefficient. Those are of the holes alone, and count the undoped crystal's own among them.", "The values without an axis are for grains of all orientations side by side.", "While one sign of carrier conducts, the coefficient depends on how the relaxation time changes with energy, and not on its length. The second set of values has scattering in proportion to the density of states, which in doped crystals missed measurements by more, nearly always falling short, and sometimes had the wrong sign.", "Doping only moves the Fermi level in the static crystal's bands, which is crude at 10²¹ per cm³. Phonon drag and polarons are left out, and whether the crystal can be so doped or so heated isn't calculated.", "The remaining notes are on the crystal's structure and ground state.", "r²SCAN puts Cu's and Ag's filled d levels too high, so such a compound's gap is typically 0.6 to 1.1 eV too narrow, and can close."], "caution": "Some of these results are doubtful; see the notes after them.", "values": {"net_doping_per_cm3": [1e+18, 1e+19, 1e+20, 1e+21], "seebeck_coefficient_microvolt_per_K": {"300 K": [584, 389, 214, 84], "600 K": [626, 512, 320, 151], "900 K": [-125, 437, 380, 198]}, "seebeck_coefficient_with_scattering_by_density_of_states_microvolt_per_K": {"300 K": [455, 265, 119, 41], "600 K": [-294, 375, 220, 79], "900 K": [-333, -335, 227, 118]}, "seebeck_coefficient_by_axis_microvolt_per_K": {"a": {"300 K": [580, 385, 210, 84], "600 K": [635, 512, 320, 154], "900 K": [-98, 455, 384, 204]}, "c": {"300 K": [597, 401, 224, 85], "600 K": [602, 513, 320, 142], "900 K": [-183, 388, 368, 181]}}, "conductivity_over_relaxation_time_1e18_per_ohm_m_s": {"300 K": [0.025, 0.25, 2.4, 22], "600 K": [0.024, 0.22, 2.2, 20], "900 K": [0.17, 0.23, 2.0, 18]}, "conductivity_over_relaxation_time_by_axis_1e18_per_ohm_m_s": {"a": {"300 K": [0.029, 0.28, 2.7, 24], "600 K": [0.027, 0.25, 2.5, 23], "900 K": [0.17, 0.26, 2.2, 21]}, "c": {"300 K": [0.018, 0.18, 1.8, 18], "600 K": [0.019, 0.17, 1.7, 16], "900 K": [0.16, 0.18, 1.5, 14]}}, "undoped_seebeck_coefficient_microvolt_per_K": {"300 K": -718, "600 K": -331, "900 K": -209}, "undoped_seebeck_coefficient_with_scattering_by_density_of_states_microvolt_per_K": {"300 K": -997, "600 K": -488, "900 K": -312}, "undoped_seebeck_coefficient_by_axis_microvolt_per_K": {"a": {"300 K": -669, "600 K": -306, "900 K": -190}, "c": {"300 K": -817, "600 K": -380, "900 K": -248}}, "undoped_conductivity_over_relaxation_time_1e18_per_ohm_m_s": {"300 K": 1.4e-05, "600 K": 0.015, "900 K": 0.2}, "undoped_conductivity_over_relaxation_time_by_axis_1e18_per_ohm_m_s": {"a": {"300 K": 1.4e-05, "600 K": 0.015, "900 K": 0.2}, "c": {"300 K": 1.4e-05, "600 K": 0.015, "900 K": 0.2}}, "undoped_carriers_of_each_sign_per_cm3": {"300 K": 84000000000000.0, "600 K": 1.1e+17, "900 K": 1.7e+18}, "fermi_level_below_the_valence_band_top_eV": {"300 K": [-0.09, -0.03, 0.04, 0.16], "600 K": [-0.27, -0.15, -0.03, 0.13], "900 K": [-0.41, -0.29, -0.12, 0.09]}, "conductivity_mass_in_electron_masses": {"300 K": [1.1, 1.1, 1.2, 1.3], "600 K": [1.3, 1.3, 1.3, 1.4], "900 K": [1.4, 1.4, 1.4, 1.5]}, "seebeck_mass_in_electron_masses": {"300 K": [2.0, 2.1, 2.3, 3.0], "600 K": [2.7, 2.7, 2.8, 3.1], "900 K": [3.0, 3.0, 3.0, 3.1]}, "highest_power_factor_over_relaxation_time_1e10_W_per_m_K2_s": {"300 K": 16, "600 K": 47, "900 K": 71}, "doping_at_that_power_factor_per_cm3": {"300 K": 7e+20, "600 K": 1e+21, "900 K": 1e+21}, "seebeck_coefficient_at_that_power_factor_microvolt_per_K": {"300 K": 100, "600 K": 151, "900 K": 198}, "gap_of_these_bands_eV": 0.6}, "structure": {"cell": {"a": 5.523, "c": 10.813}, "sites": [["Cu", "4d", 0, 0.5, 0.25], ["Mg", "2a", 0, 0, 0], ["Sn", "2b", 0, 0, 0.5], ["S", "8i", 0.2484, 0.2484, 0.3641]], "relaxed_in": "r²SCAN", "starting_structure": "a calculated one, made by putting other elements into a structure from the Materials Project or the Crystallography Open Database and relaxing it with the learned potential PET-OMat"}, "ground_state": {"method": "r²SCAN", "program": "dft", "energy_above_hull_meV_per_atom": 19, "magnetic_order": "none"}, "notes_on_the_results": {"notes": ["The undoped crystal's own electrons and holes change the coefficient by 10 μV/K or more up to 10¹⁸ per cm³ at 600 K and up to 10¹⁹ at 900 K, and the second set's often at heavier doping and lower temperature too. Those values, of which some even have their sign reversed, hang on the gap, and on giving electrons and holes the same relaxation time. r²SCAN usually makes a gap too narrow. HSE06 gives these bands a gap of 1.47 eV.", "The bands have a gap of 0.60 eV, against a gap of 0.62 eV without spin–orbit coupling.", "Within 0.3 eV of their top, the valence bands have maxima at Γ (one valley), at Γ (one valley, 0.04 eV lower) and at Γ (one valley, 0.15 eV lower).", "The highest power factor is sought among the dopings of 10¹⁷ to 10²¹ per cm³ that give the coefficient the carriers' own sign, and leave the Fermi level within 0.5 eV of the gap. At 600 and 900 K it is still rising at one of those limits."]}, "run_times": {"this_property": ["r²SCAN+SOC single point with band energies, 3 runs (8 atoms, 147 k-points): from 16 s (bands at 30 k-points) to 26 s (bands at 91 k-points) on 16 vCPUs, summing to 63 s.", "r²SCAN+SOC single point with band energies (8 atoms, 147 k-points, bands at 3 k-points): 23 s on 4 vCPUs (AMD EPYC).", "BoltzTraP2, band interpolation and Boltzmann transport (8 atoms, 12 bands, 163 irreducible k-points): 11 s on 4 vCPUs (Intel Xeon).", "BoltzTraP2, band interpolation and search for valleys (8 atoms, 12 bands, 163 irreducible k-points): 9 s on 4 vCPUs (Intel Xeon).", "Together these used 20 vCPU-minutes."]}}